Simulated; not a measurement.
{"formula": "NbRhPdCu", "space_group": "I-4m2", "property": "Bader charges", "method": {"name": "r²SCAN, with Bader's analysis of the density", "program": "our DFT code", "known_error": "In our tests on over 100 crystals, our DFT code's and VASP's mean charges of an element differed by 0.01 e in the median, and by about 0.3 e at most, in perchlorates, where our DFT code's match a calculation with all the electrons."}, "notes": ["A Bader charge is not an oxidation state: in a salt it's usually smaller, and in an alloy it also counts how the atoms share the space.", "Our own script averages the atoms' charges, and gives any maximum of the density on a bond between two like atoms of a non-metal or metalloid to those atoms.", "Electrons between the atoms, as in an electride, count as an atom's unless the density has a maximum there."], "values": {"mean_charges_e": {"Nb": 1.43, "Rh": -0.7, "Pd": -0.64, "Cu": -0.09}, "mean_basin_volumes_Å3": {"Nb": 12.7, "Rh": 16.7, "Pd": 16.2, "Cu": 11.9}}, "structure": {"cell": {"a": 3.926, "c": 7.452}, "sites": [["Nb", "2a", 0, 0, 0], ["Rh", "2c", 0, 0.5, 0.25], ["Pd", "2d", 0, 0.5, 0.75], ["Cu", "2b", 0, 0, 0.5]], "relaxed_in": "r²SCAN", "starting_structure": "a calculated one from the Alexandria database"}, "ground_state": {"method": "r²SCAN", "program": "our DFT code", "energy_above_hull_meV_per_atom": 0, "magnetic_order": "none"}, "run_times": {"this_property": ["Our DFT code, r²SCAN single point with Bader charges (4 atoms, 3,456 k-points): 31 s on 4 vCPUs (AMD EPYC)."]}}